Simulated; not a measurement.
{"formula": "C22H18F4I2N2S2", "space_group": "P-1", "property": "electric field gradients and quadrupole couplings", "method": {"name": "r²SCAN+rVV10", "program": "dft", "known_error": "In our tests on 74 crystals, 83 quadrupole couplings of various elements lay typically 10% from the measured ones, and within 25% four times in five, though small ones can be far off."}, "notes": ["The gradients are for atoms at rest. Vzz is the tensor's principal value of largest size. A coupling is the size of eQVzz/h, for the isotope's tabulated quadrupole moment Q (Stone, IAEA, INDC(NDS)-0833, 2021). A site's number counts its element's sites in the structure's order.", "Spin–orbit coupling is left out, which can move the gradients at and beside I. In our tests it moved some heavy elements' by next to nothing, and Bi's in Bi₂Se₃ by over half.", "Our tests had no ²H, and no ¹⁴N in a molecule. Where water or a CH₃, NH₃ or NH₄ group turns, a measured coupling is an average, and can be far smaller.", "The remaining notes are on the crystal's structure and ground state.", "In a crystal of molecules, the gap in r²SCAN+rVV10 was typically 35 to 45% narrower than by G₀W₀ in our tests."], "caution": "Some of these results are doubtful; see the notes after them.", "structure": {"cell": {"a": 8.031, "b": 8.425, "c": 9.251, "alpha": 100.07, "beta": 92.2, "gamma": 111.11}, "sites": [["C", "2i", 0.0346, 0.4202, 0.207], ["C", "2i", 0.1359, 0.8308, 0.5999], ["C", "2i", 0.1454, 0.6024, 0.7396], ["C", "2i", 0.225, 0.7191, 0.6475], ["C", "2i", 0.2421, 0.5074, 0.7846], ["C", "2i", 0.3441, 0.974, 0.072], ["C", "2i", 0.3943, 0.7373, 0.6029], ["C", "2i", 0.4079, 0.5218, 0.737], ["C", "2i", 0.4139, 0.1157, 0.005], ["C", "2i", 0.4321, 0.8588, 0.0653], ["C", "2i", 0.4841, 0.6372, 0.6455], ["H", "2i", 0.0467, 0.4737, 0.1072], ["H", "2i", 0.0567, 0.2982, 0.1832], ["H", "2i", 0.0817, 0.3785, 0.5035], ["H", "2i", 0.0914, 0.1769, 0.5131], ["H", "2i", 0.1449, 0.5124, 0.2882], ["H", "2i", 0.1856, 0.4205, 0.859], ["H", "2i", 0.4547, 0.831, 0.5348], ["H", "2i", 0.3854, 0.3483, 0.3905], ["H", "2i", 0.4784, 0.4457, 0.774], ["N", "2i", 0.0268, 0.2476, 0.472], ["S", "2i", 0.2408, 0.0477, 0.6408], ["I", "2i", 0.1169, 0.9392, 0.1834], ["F", "2i", 0.334, 0.2301, 0.0064], ["F", "2i", 0.3698, 0.72, 0.1276]], "relaxed_in": "r²SCAN+rVV10", "starting_structure": "a measured one from the Crystallography Open Database"}, "values": {"sites": {"C1": {"Vzz_1e21_V_per_m2": 0.86, "asymmetry": 0.71}, "C2": {"Vzz_1e21_V_per_m2": 3.9, "asymmetry": 0.4}, "C3": {"Vzz_1e21_V_per_m2": 2.78, "asymmetry": 0.28}, "C4": {"Vzz_1e21_V_per_m2": 1.86, "asymmetry": 0.87}, "C5": {"Vzz_1e21_V_per_m2": 2.81, "asymmetry": 0.18}, "C6": {"Vzz_1e21_V_per_m2": -1.63, "asymmetry": 0.91}, "C7": {"Vzz_1e21_V_per_m2": 3.15, "asymmetry": 0.21}, "C8": {"Vzz_1e21_V_per_m2": 3.31, "asymmetry": 0.05}, "C9": {"Vzz_1e21_V_per_m2": 3.99, "asymmetry": 0.54}, "C10": {"Vzz_1e21_V_per_m2": 4.05, "asymmetry": 0.53}, "C11": {"Vzz_1e21_V_per_m2": 2.94, "asymmetry": 0.12}, "H1": {"Vzz_1e21_V_per_m2": 2.85, "asymmetry": 0.04, "isotope": "2H", "quadrupole_coupling_size_MHz": 0.197, "highest_NQR_line_MHz": 0.15}, "H2": {"Vzz_1e21_V_per_m2": 2.75, "asymmetry": 0.04, "isotope": "2H", "quadrupole_coupling_size_MHz": 0.19, "highest_NQR_line_MHz": 0.144}, "H3": {"Vzz_1e21_V_per_m2": 3.6, "asymmetry": 0.15, "isotope": "2H", "quadrupole_coupling_size_MHz": 0.249, "highest_NQR_line_MHz": 0.196}, "H4": {"Vzz_1e21_V_per_m2": 2.92, "asymmetry": 0.17, "isotope": "2H", "quadrupole_coupling_size_MHz": 0.201, "highest_NQR_line_MHz": 0.16}, "H5": {"Vzz_1e21_V_per_m2": 2.75, "asymmetry": 0.03, "isotope": "2H", "quadrupole_coupling_size_MHz": 0.19, "highest_NQR_line_MHz": 0.144}, "H6": {"Vzz_1e21_V_per_m2": 2.85, "asymmetry": 0.07, "isotope": "2H", "quadrupole_coupling_size_MHz": 0.197, "highest_NQR_line_MHz": 0.151}, "H7": {"Vzz_1e21_V_per_m2": 2.8, "asymmetry": 0.06, "isotope": "2H", "quadrupole_coupling_size_MHz": 0.194, "highest_NQR_line_MHz": 0.148}, "H8": {"Vzz_1e21_V_per_m2": 2.92, "asymmetry": 0.06, "isotope": "2H", "quadrupole_coupling_size_MHz": 0.202, "highest_NQR_line_MHz": 0.154}, "H9": {"Vzz_1e21_V_per_m2": 2.85, "asymmetry": 0.06, "isotope": "2H", "quadrupole_coupling_size_MHz": 0.197, "highest_NQR_line_MHz": 0.15}, "N": {"Vzz_1e21_V_per_m2": -5.42, "asymmetry": 0.41, "isotope": "14N", "quadrupole_coupling_size_MHz": 2.68, "highest_NQR_line_MHz": 2.28}, "S": {"Vzz_1e21_V_per_m2": -18.1, "asymmetry": 0.97, "isotope": "33S", "quadrupole_coupling_size_MHz": 30.4, "highest_NQR_line_MHz": 17.4}, "I": {"Vzz_1e21_V_per_m2": 126, "asymmetry": 0.08, "Vzz_axis": "towards a neighbouring C", "isotope": "127I", "quadrupole_coupling_size_MHz": 2101, "highest_NQR_line_MHz": 630}, "F1": {"Vzz_1e21_V_per_m2": 28.6, "asymmetry": 0.13}, "F2": {"Vzz_1e21_V_per_m2": 28.4, "asymmetry": 0.14}}}, "ground_state": {"method": "r²SCAN+rVV10", "program": "dft", "energy_above_hull_meV_per_atom": 266, "magnetic_order": "none"}, "notes_on_the_results": {"notes": ["By Löwdin's projections, I's p orbital along the axis of Vzz holds 1.02 electrons, and the two across it 1.94 each on average. These counts move charge from anions to cations, so they compare only between sites with like neighbours, and to about 0.03 electron. In our tests such counts followed large changes of a gradient, but not always those of about 10%.", "Where the asymmetry is near 1, Vzz's sign and axis say little.", "The remaining notes are on the crystal's structure and ground state.", "Its volume ends 8% smaller than in the measured structure from which it began. The calculation leaves out thermal and zero-point expansion."]}, "run_times": {"this_property": ["r²SCAN+rVV10 single point with electric field gradients (50 atoms, 72 k-points): 39 s on 16 vCPUs (Intel Xeon).", "r²SCAN+rVV10 single point (50 atoms, 72 k-points): 47 s on 16 vCPUs (Intel Xeon).", "Together these used 23 vCPU-minutes."]}}